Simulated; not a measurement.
{"formula": "YInGe", "space_group": "Cmcm", "property": "relaxed structure and formation energy", "method": {"name": "r²SCAN", "program": "dft", "known_error": "On alloys and other crystals with few anions or none in our tests, it missed measured formation enthalpies by 0.05 eV per atom and volumes by 1.5% on average. Its competing phases and elements may have used any of our builds. Put on one zero, their energies agreed within 0.13 meV per atom in nine of ten, but about one magnetic run in fifty ended in another state."}, "notes": ["A learned potential took the relaxation's first steps, and DFT finished it. No distortion of lower symmetry was looked for, except any that an order of spins or orbitals brings, so the crystal may be unstable against one.", "The hull is built from a list of measured and predicted phases of these elements, in the same method. Most of those were relaxed by a learned potential and then loosely by DFT, which in a few left the potential's cell as it was.", "In our tests the cohesive energies of 22 transition metals missed by 0.4 eV per atom on average, and a compound carries its elements' errors in proportion.", "The states at the Fermi level are averaged over about 0.1 eV.", "The formation energy is relative to hcp Y (ferromagnetic in r²SCAN, unlike the real metal; the moments lower that metal by about 40 meV per Y atom), tetragonal In and diamond Ge.", "Our list of phases has no other structure of this formula, so none was compared."], "values": {"formation_energy_eV_per_atom": -0.632, "energy_above_hull_meV_per_atom": 62, "cohesive_energy_eV_per_atom": 4.1, "band_gap_eV": 0.0, "states_at_fermi_level_per_eV_per_atom": 0.31, "unenhanced_sommerfeld_coefficient_mJ_per_K2_per_mol_of_atoms": 0.74, "density_g_per_cm3": 6.65, "volume_Å3_per_atom": 22.99, "magnetic_order": "none", "dimensions_of_bonding": 3, "is_polar": false, "nearest_neighbours_Å": {"In–Ge": 2.94, "Y–Ge": 2.98}, "neighbours": {"Y": "5 Ge (2 at 2.98, 2 at 3.07 and 1 at 3.25 Å) and 6 In (4 at 3.28 and 2 at 3.66 Å)", "In": "4 Ge at 2.94 Å, 2 In at 3.00 Å and 6 Y (4 at 3.28 and 2 at 3.66 Å)", "Ge": "4 In at 2.94 Å and 5 Y (2 at 2.98, 2 at 3.07 and 1 at 3.25 Å)"}, "shortest_distances_of_other_pairs_Å": {"Y–Y": 3.96, "Ge–Ge": 3.97}, "lowest_mixture_of_other_formulas": [{"formula": "Y2Ge3", "space_group": "Fmmm", "share_of_atoms": 0.556, "formation_energy_eV_per_atom": -0.826, "structure_is_from": "our own calculations"}, {"formula": "YIn3", "space_group": "Pm-3m", "share_of_atoms": 0.444, "formation_energy_eV_per_atom": -0.528, "structure_is_from": "the Materials Project"}], "energy_above_that_mixture_meV_per_atom": 62}, "structure": {"cell": {"a": 4.347, "b": 10.574, "c": 6.001}, "sites": [["Y", "4c", 0, 0.3155, 0.25], ["In", "4a", 0, 0, 0], ["Ge", "4c", 0, 0.6229, 0.25]], "relaxed_in": "r²SCAN", "before_relaxation": {"source": "a calculated one from the Alexandria database", "space_group": "Cmcm", "cell": {"a": 4.415, "b": 10.519, "c": 6.036}, "sites": [["Y", "4c", 0, 0.3163, 0.25], ["In", "4a", 0, 0, 0], ["Ge", "4c", 0, 0.6244, 0.25]]}}, "notes_on_the_results": {"notes": ["The relaxed crystal is itself among the listed phases, one built by analogy with a form of YAlGe.", "No lower state came from starting with parallel spins."]}, "run_times": {"relaxation_and_ground_state": ["The learned potential PET-MAD, first guess at the structure, which DFT may not use (6 atoms): 12 s on 4 vCPUs (AMD EPYC).", "r²SCAN single point, 5 runs (6 atoms): from 7 s (72 k-points, spin-polarised) to 13 s (240 k-points, spin-polarised, light settings) on 4 vCPUs (AMD EPYC), summing to 53 s.", "r²SCAN relaxation (6 atoms, 300 k-points, 6 steps): 25 s on 4 vCPUs (Intel Xeon).", "r²SCAN relaxation (6 atoms, 600 k-points, 6 steps): 12 s on 16 vCPUs (AMD EPYC).", "r²SCAN single point with band energies (6 atoms, 320 k-points, bands at 302 k-points): 6 s on 16 vCPUs (AMD EPYC).", "Together these used 11 vCPU-minutes."]}}